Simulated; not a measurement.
{"formula": "V2Ni3Pd", "space_group": "Pmm2", "property": "magnetocrystalline anisotropy and orbital moments", "method": {"name": "r²SCAN with spin–orbit coupling, in the projected form, by second variation, summed by tetrahedra", "program": "dft", "known_error": "On 20 ferromagnetic metals in our tests, given their measured structures and orders, it had the measured easy direction for 16 and the anisotropy constant within a factor of two for 10, but another order can reverse its sign. r²SCAN has no unique form for spins that can tilt. On 60 random magnets with small cells, in the DFT code but with smearing, older PAW data and coarser k-meshes, the spin–orbit part in its multicollinear form, which we trust less, differed from the projected form's by a median of 21%, and had the other sign for 6. In the projected form, second variation came within 10% of self-consistent runs for 56 of the 58 of those that had both."}, "notes": ["The anisotropy is for 0 K, and includes the dipolar energy. We haven't tested the orbital moments against measurements.", "An element's sites are numbered as they come in the structure."], "caution": "The crystal's structure or ground state is in some doubt; see the notes after the results.", "structure": {"cell": {"a": 2.612, "b": 3.505, "c": 7.817}, "sites": [["V", "1a", 0, 0, 0], ["V", "1d", 0.5, 0.5, 0.4737], ["Ni", "1a", 0, 0, 0.3116], ["Ni", "1a", 0, 0, 0.6297], ["Ni", "1d", 0.5, 0.5, 0.1573], ["Pd", "1d", 0.5, 0.5, 0.8163]], "relaxed_in": "r²SCAN", "starting_structure": "a calculated one from the Open Quantum Materials Database"}, "values": {"anisotropy_constant_MJ_per_m3": 0.0024, "anisotropy_energy_meV_per_magnetic_atom": 0.0011, "easy_axis": "b", "hard_axis": "c", "direction_is_clear_of_the_k_point_error": false, "orbital_moments_μB": {"spins along b": {"Ni2": 0.004}, "spins along a": {"Ni2": 0.003}}}, "ground_state": {"method": "r²SCAN", "program": "dft", "energy_above_hull_meV_per_atom": 37, "magnetic_order": "ferromagnetic", "kind_of_order_is_decided_in_this_method": false}, "notes_on_the_results": {"notes": ["Spin–orbit coupling is added to the collinear state by second variation. In r²SCAN the spin moments within atomic spheres are V1 −0.08, V2 0.19, Ni1 0.04, Ni2 0.08, Ni3 −0.03 μB.", "The easiest direction comes out as b. Spins along a cost 0.0011 meV per magnetic atom more, and along c, the hardest, 0.0043. The barrier between the first two is K = 0.002 MJ/m³, to within about 0.044 from the k-points and how they are summed. K is too near its error, so which direction is easier isn't settled.", "In meV per magnetic atom, the energy along a less that along b is made of +0.0009 from spin–orbit coupling in second variation with smearing, +0.0004 from removing the smearing and −0.0002 from the dipolar fields between the atoms (without a sample's shape). Half the change in each element's spin–orbit energy is V +0.0003, Ni −0.0005, Pd +0.0011. That splits what two elements cause together equally between them, and would add up to the first part if second order were exact.", "Orbital moments are means over a site's atoms, projected on orthogonalised (Löwdin) atomic orbitals, in second variation, and positive where parallel to the atom's spin.", "The dipolar part is summed over the spin density of the run without spin–orbit coupling. It leaves out each atom's field on itself, taking an atom to be all the points that lie nearest to it. With touching spheres as the atoms, it would be −0.0003 meV per magnetic atom, in place of −0.0002.", "In its projected form, r²SCAN sees the spin density only along the direction that is being tested, so a tilt of the spins away from that direction has no exchange field.", "The finest k-mesh has 4,608 points. The directions' energies are summed on it by tetrahedra, which have no smearing but converge more slowly with the k-mesh. The density, the spin and orbital moments and the elements' shares have a Gaussian smearing of 0.1 eV. The PAW data and the cutoff, of 528 eV, are the defaults of the DFT code.", "The remaining notes are on the crystal's structure and ground state.", "The magnetic order is undecided, since the lowest states are too close to rank with confidence. DFT often gives a metal weak moments that the real one lacks, so this one's may not be real."]}, "run_times": {"this_property": ["r²SCAN single point (6 atoms, 576 k-points, spin-polarised): 87 s on 4 vCPUs (Intel Xeon).", "NumPy and SciPy, dipolar sum over the spin density: 4 s on 4 vCPUs (Intel Xeon).", "r²SCAN single point with force-theorem magnetic anisotropy, continued from the converged state (6 atoms, 576 k-points, 4,608-point k-mesh for the non-self-consistent bands, spin-polarised): 7.4 min on 4 vCPUs (Intel Xeon).", "Together these used 36 vCPU-minutes."]}}